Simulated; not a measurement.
{"formula": "Ba2HfTiO6", "space_group": "Fm-3m", "property": "effective masses", "method": {"name": "r²SCAN without spin–orbit coupling or phonons, as the bare bands' conductivity masses, averaged over each edge's carriers at 300 K", "program": "The DFT code and BoltzTraP2 26.3.1", "known_error": "In our tests against HSE06 with spin–orbit coupling, r²SCAN's mean masses were 8% off for the electrons of 12 semiconductors and 13% off for the holes of nine, which were mostly too light."}, "notes": ["The distance to the next band is the least at one k-point, among the states within 0.1 eV of the edge.", "The remaining notes are on the crystal's structure and ground state.", "The gap in r²SCAN is typically 20 to 30% too narrow, by our tests."], "structure": {"cell": {"a": 8.164}, "sites": [["Ba", "8c", 0.25, 0.25, 0.25], ["Hf", "4a", 0, 0, 0], ["Ti", "4b", 0.5, 0.5, 0.5], ["O", "24e", 0.2563, 0, 0]], "relaxed_in": "r²SCAN", "starting_structure": "a calculated one from the Alexandria database"}, "values": {"electron_mass_mₑ": 0.82, "electron_density_of_states_mass_mₑ": 3.0, "effective_density_of_conduction_states_at_300_K_per_cm3": 1.3e+20, "conduction_bottom_at": "Γ", "distance_to_the_next_conduction_band_eV": 0.0, "hole_mass_mₑ": 2.0, "hole_density_of_states_mass_mₑ": 6.8, "effective_density_of_valence_states_at_300_K_per_cm3": 4.4e+20, "valence_top_at": "Γ", "distance_to_the_next_valence_band_eV": 0.0}, "ground_state": {"method": "r²SCAN", "program": "dft", "energy_above_hull_meV_per_atom": 5, "magnetic_order": "none"}, "notes_on_the_results": {"notes": ["Three bands meet at the conduction bottom.", "Three bands meet at the valence top."]}, "run_times": {"this_property": ["r²SCAN single point with band energies, 3 runs (10 atoms, 4×4×4 k-mesh): from 6 s (bands at 57 k-points) to 15 s (bands at 103 k-points) on 4 vCPUs (AMD EPYC), summing to 28 s.", "r²SCAN single point with band energies, 3 runs (10 atoms, 4×4×4 k-mesh): from 11 s (bands at 194 k-points) to 11 s (bands at 320 k-points) on 16 vCPUs (AMD EPYC), summing to 33 s.", "BoltzTraP2, band interpolation and Boltzmann transport (10 atoms, 9 bands, 354 irreducible k-points): 10 s on 4 vCPUs (AMD EPYC).", "Together these used 11 vCPU-minutes."]}}